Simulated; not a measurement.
{"formula": "Fr2AgSbI6", "space_group": "Fm-3m", "property": "relaxed structure and formation energy", "method": {"name": "r²SCAN+rVV10", "program": "our DFT code", "known_error": "On compounds with a large volume per atom in our tests, it missed measured formation enthalpies by 0.06 eV per atom and volumes by 1.7% on average."}, "notes": ["A learned potential took the relaxation's first steps, and DFT finished it. No distortion of lower symmetry was looked for, except any that an order of spins or orbitals brings, so the crystal may be unstable against one.", "The values with spin–orbit coupling rest on a further run, with no atom moved. All the others leave it out. In our tests on six compounds, our DFT code and VASP differed by 0.01 eV per atom on average in the coupling's effect on the formation energy.", "The hull is built from a list of measured and predicted phases of these elements, in the same method. Most of those were relaxed by a learned potential and then loosely by DFT, which in a few left the potential's cell as it was.", "Our list of phases has no other structure of this formula, so none was compared.", "Nearly all the compounds of Fr from which the hull is built are copies of like elements' compounds, so a missing competing phase is likelier than usual.", "Francium has no stable isotope, so this crystal is radioactive.", "r²SCAN+rVV10 puts Cu's and Ag's filled d levels too high, so such a compound's gap is typically 1 to 2 eV too narrow, and can close."], "caution": "Some of these results are doubtful; see the notes after them.", "structure": {"cell": {"a": 11.932}, "sites": [["Fr", "8c", 0.25, 0.25, 0.25], ["Ag", "4a", 0, 0, 0], ["Sb", "4b", 0.5, 0.5, 0.5], ["I", "24e", 0.2482, 0, 0]], "relaxed_in": "r²SCAN+rVV10", "before_relaxation": {"source": "a guess, made by putting other elements into another crystal's structure, with its cell estimated from like compounds, by learned potentials and a fit to DFT's volumes", "space_group": "Fm-3m", "cell": {"a": 12.109}, "sites": [["Fr", "8c", 0.25, 0.25, 0.25], ["Ag", "4a", 0, 0, 0], ["Sb", "4b", 0.5, 0.5, 0.5], ["I", "24e", 0.248, 0, 0]]}}, "values": {"formation_energy_eV_per_atom": -0.935, "energy_above_hull_meV_per_atom": 11, "band_gap_eV": 0.53, "gap_is_direct": false, "least_direct_gap_eV": 1.65, "density_g_per_cm3": 5.62, "volume_Å3_per_atom": 42.47, "magnetic_order": "none", "formation_energy_with_spin_orbit_eV_per_atom": -0.921, "band_gap_with_spin_orbit_eV": 0.47, "least_direct_gap_with_spin_orbit_eV": 1.47, "dimensions_of_bonding": 3, "is_polar": false, "nearest_neighbours_Å": {"Ag–I": 2.96, "Sb–I": 3.0, "Fr–I": 4.22}, "neighbours": {"Fr": "12 I at 4.22 Å [FrI₁₂ cuboctahedron]", "Ag": "6 I at 2.96 Å [AgI₆ octahedron]", "Sb": "6 I at 3.00 Å [SbI₆ octahedron]", "I": "1 Ag at 2.96 Å, 1 Sb at 3.00 Å (Ag–I–Sb 180°) and 4 Fr at 4.22 Å"}, "lowest_mixture_of_other_formulas": [{"formula": "Fr3Sb2I9", "space_group": "P6_3/mmc", "share_of_atoms": 0.7, "formation_energy_eV_per_atom": -1.021, "structure_is_by_analogy": true}, {"formula": "FrAg2I3", "space_group": "Cmcm", "share_of_atoms": 0.3, "formation_energy_eV_per_atom": -0.771, "structure_is_by_analogy": true}], "energy_above_that_mixture_meV_per_atom": 11}, "notes_on_the_results": {"notes": ["With a gap as narrow as this crystal's, r²SCAN+rVV10 can put the wrong valley lowest, as it does in Ge.", "Through its 6 I, Ag shares corners with 6 Sb. Through its 6 I, Sb shares corners with 6 Ag. That count leaves out Fr.", "The formation energy is relative to bcc Fr (a calculated form, as the solid has never been made), fcc Ag, rhombohedral Sb and solid I₂.", "The relaxed crystal is itself among the listed phases, one built by analogy with a form of Cs₂AgSbI₆.", "No moments survive from a start with parallel spins.", "The band gap is indirect, from X to L. The least direct gap lies at a point near k = (0.64, 0.53, 0.34). Here k is in the reciprocal axes of the conventional cell."]}, "run_times": {"relaxation_and_ground_state": ["The learned potential PET-MAD, first guess at the structure, which DFT may not use (10 atoms): 10 s on 4 vCPUs (AMD EPYC).", "Our DFT code, r²SCAN+rVV10 single point, 2 runs (10 atoms, 3×3×3 k-mesh): 22 s and 38 s (spin-polarised) on 4 vCPUs.", "Our DFT code, r²SCAN+rVV10 relaxation (10 atoms, 3×3×3 k-mesh, 6 steps): 2.2 min on 4 vCPUs (Intel Xeon).", "Our DFT code, r²SCAN+rVV10 relaxation (10 atoms, 5×5×5 k-mesh, 2 steps): 22 s on 16 vCPUs (Intel Xeon).", "Our DFT code, r²SCAN+rVV10 single point with band energies, 2 runs (10 atoms, 4×4×4 k-mesh): 17 s (bands at 31 k-points) and 21 s (bands at 34 k-points) on 16 vCPUs (Intel Xeon).", "Our DFT code, r²SCAN+rVV10 single point with band energies (10 atoms, 4×4×4 k-mesh, bands at 15 k-points): 35 s on 4 vCPUs (Intel Xeon).", "Our DFT code, r²SCAN+rVV10+SOC single point with band energies (10 atoms, 3×3×3 k-mesh, bands at 8 k-points): 43 s on 16 vCPUs (AMD EPYC).", "Together these used 43 vCPU-minutes."]}}